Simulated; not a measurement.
{"defect": "a dangling bond on Si, backed by two O and one Si", "passivant": "P in place of the Si", "place": "1.4 Å into the amorphous SiO₂ from interface 1, Si(111) under SiO₂", "stack": "SiO₂ on Si(111)", "series": ["one dangling bond's passivants (at H147, a dangling bond on Si, backed by two O and one Si) in a stack of SiO₂ on Si(111), by the passivant"], "model": "The clean cell has 273 atoms and is 11.5 × 13.3 Å in the plane. It repeats 18 Å of Si and 12 Å of amorphous SiO₂, with no vacuum. In the plane the Si has r²SCAN's lattice constant (a = 5.444 Å). The film is one small, fully bonded network of about 2.3 g/cm³, which stands in for the glass. The channel's atoms with one, two and three bonds to O number 10, 1 and 0 at interface 1, and 10, 0 and 0 at interface 2. The cell is one of 48 networks that were annealed by switching bonds under a model of springs, with six H atoms on chosen sorts of site. The learned potential PET-MAD relaxed the lowest, and r²SCAN chose among eight for a low energy, a clean gap, a small field in the channel and a usual density. The cell was aged until 47 anneals and pushes with PET-MAD proposed nothing that r²SCAN put 0.01 eV lower. r²SCAN then relaxed its atoms and its period. A real interface has many local structures, and this is only one.", "method": "Plane-wave PAW DFT in our DFT code, with waves that fade out about a cutoff of 510 eV and end at 561, the one k-point (¼, ¼, ¼) and 0.01 eV of Gaussian smearing. The meta-GGA r²SCAN and the screened hybrid HSE06 each relaxed all the atoms, at a fixed lattice. The learned potential PET-MAD, which knows no charge, relaxed 11 starts of the bare defect and 15 with the passivant, and proposed their forms. Rough neutral single points, and then the relaxed states' orbitals, suggested which charges could be stable with the Fermi level between about -1.6 and 2.7 eV on HSE06's scale below. No charge past ±4 was tried, nor past ±2 in a cell that differs from the clean one only by an O atom or an added H. r²SCAN relaxed the likeliest forms, and any that were built by rule, with the charge +1, 0 or −1 when bare and 0, −1, −2 or −3 with the passivant. HSE06 relaxed the lowest of them, and further starts. Each charge's lowest state was then solved again with a free spin and a search for lower electronic states. A charge counts only if it stays at the defect, and its periodic images are removed by this study's own solution of Komsa and Pasquarello's model for layered dielectrics. The single points are only of the charges that HSE06 holds. So small a cell can't show a shallow level. A layer's band edges are calculated apart, in the same functional on a k-mesh, and lined up by the potential at its inner atoms. They are the bulk material's, and lack a thin layer's confinement, though a monolayer's are those of the lone sheet. A crystal's have r²SCAN's shift from spin–orbit coupling, which nothing else has, and a glass's lie in the tails of its bands. No energy has vibrations or temperature.", "known_errors": "Against 10 measured activation energies of H₂'s reaction with dangling bonds and of the H's loss, with zero-point terms, HSE06 was 0.35 eV off on average (16% of their size). That missed our marks, but beat predicting no change between like cases. The others' mean misses were: HISS 0.36 eV (17%), r²SCAN 0.39 eV (18%). At the Si and Ge of a channel, its barriers counted from H₂ in the gas were on average 0.33 eV too low (21%), and its energies to free an H atom 0.48 eV too high (18%). Some of the measured barriers count from H₂ dissolved in the oxide, which could move that first error by 0.1 eV (6%) either way. Those are all in Si, SiGe, SiC or SiO₂, and no other material's, passivant's or step's energy was checked. r²SCAN's anharmonic X–H stretches were on average 2.6% from 12 measured ones, some of them on free surfaces. That failed our check, as it did no better between like cases than predicting no change. Against 10 measured levels of dangling bonds at Si and SiC under SiO₂, HSE06 was 0.58 eV off on average (28% of the gap). That failed our check, as it did no better between like cases than predicting no change. On Si its +1/0 levels were on average 0.31 eV too low (28%), and its 0/−1 levels 0.13 eV too high (12%). On SiC those of a C adatom over a second-layer C, which may not be the measured centre, were 2.01 eV too high (62%). Against 46 measured levels of main-group defects in bulk crystals, placed in the middle of such stacks' channels, HSE06 gave a value for 43, and was 0.13 eV off on average (7% of the gap). That missed our marks, but beat predicting no change between like cases. Against 24 measured levels of transition metals placed likewise, HSE06 was 0.18 eV off on average (13% of the gap). That passed our check. Against 9 measured levels in insulators, which are less surely assigned, HSE06 gave a value for 7, and was 0.54 eV off on average (8% of the insulator's calculated gap), mostly too low. That missed our marks, but beat predicting no change between like cases. Against 36 measured valence offsets at insulators, HSE06 was 0.73 eV off on average (36% of their size), mostly too low. That missed our marks, but beat predicting no change between like cases. HSE06's isotropic hyperfine couplings were a median of 22% from 9 measured ones. That missed our marks, but beat predicting no change between like cases. This stack's HSE06 barrier for holes from Si into amorphous SiO₂, as a mean over its interfaces, is 0.90 eV (20%) under the median of 4 laboratories' measurements. This stack's HSE06 barrier for electrons from the valence edge of Si into amorphous SiO₂, as a mean over its interfaces, is 0.34 eV (8%) under the median of 2 laboratories' measurements. A 4×4 k-mesh moved r²SCAN's formation energies of seven defects by up to 0.03 eV (about 1%) in a stack on Si that is 12 Å wide, and a Si vacancy's by 0.18 eV (about 5%) in one of 11 Å. The search for forms had one round unless the method says two, and it can miss a lower one, above all in a glass. After one round, a harder search put some charge over 0.1 eV lower in r²SCAN in 18 of 70 random defects, by 0.55 eV on average (19% of those formation energies) and up to 1.3. After two, a third round did so in 8 of 50 others, by 0.47 eV on average (23% of those formation energies) and up to 1.0. A state with fewer than two unpaired electrons had our DFT code's light search for lower electronic states, and its standard one lowered none of 180 such states. In 139 defects, VASP's r²SCAN levels on the same structures differed by 0.02 eV on average (0.8% of the first layer's HSE06 gap). In 73 cases drawn at random, a wider search from another seed found a passivated form over 0.1 eV lower in r²SCAN for 21, by up to 3.44 eV (74% of its binding energy). In 69 cases, VASP's r²SCAN binding energy on the same structures differed by 0.03 eV on average (0.5%).", "notes": ["At a level outside the gap of Si, one of the two charges would in time give its carrier to those bands. It stays at the defect here, since this thin cell's gap is wider or its own atoms hold it.", "Bare: The defect may have further levels in its own layer's wider gap, since a charge whose orbital lies in the bands of Si can't be kept on it here.", "With the passivant: The defect may have further levels in its own layer's wider gap, since a charge whose orbital lies in the bands of Si can't be kept on it here."], "conventions": "Edges, levels and orbitals count from each functional's own valence edge of Si, where that layer comes nearest to the bare defect. A built-in field makes that edge vary with depth, which moves any energy that changes the charge. A binding energy is what it takes to remove the passivant, and a reaction energy is negative where passivation gives energy off. A solid element has its r²SCAN structure, a dense k-mesh, and no spin unless it's Cr, Mn, Fe, Co or Ni. An energy at an edge or at mid-gap has the Fermi level there in Si, and each defect in its lowest held charge. Atoms keep their numbers in the clean stack, added ones follow those, and z runs across the layers. Each near atom is at its periodic image nearest the defect, so a bond may cross the cell's edge. An IAO charge is an atom's charge in our DFT code's intrinsic atomic orbitals.", "band_edges_eV": {"HSE06": {"Si": {"valence": 0.0, "conduction": 1.13}, "amorphous SiO₂": {"valence": -3.52, "conduction": 3.96}}, "HISS": {"Si": {"valence": 0.0, "conduction": 1.41}, "amorphous SiO₂": {"valence": -4.01, "conduction": 4.53}}, "TASK": {"Si": {"valence": 0.0, "conduction": 1.0}, "amorphous SiO₂": {"valence": -3.28, "conduction": 5.21}}, "r²SCAN": {"Si": {"valence": 0.0, "conduction": 0.76}, "amorphous SiO₂": {"valence": -2.94, "conduction": 3.42}}, "G₀W₀ from HSE06, in the bulk crystal, on HSE06's scale, with no like correction to the defect's levels": {"known_error": "G₀W₀'s edges aren't shown to be better than the hybrids'. It has no vertex terms or vibrations, its gap of Si is 1.41 eV, or 26% over the 1.12 measured at room temperature, and a start from r²SCAN made seven crystals' gaps 6 to 15% narrower.", "Si": {"valence": -0.55, "conduction": 0.86}}}, "reaction_energy_at_mid-gap_eV": {"exchanging atoms with black P and Si": {"HSE06": 0.6, "HISS": 0.72, "r²SCAN": 0.64}}, "effect on the gap of Si": {"bare, it has a deep level in the gap; with the passivant, it is neutral across the gap": ["HSE06", "HISS", "TASK", "r²SCAN"]}, "lowest_held_charges_as_the_Fermi_level_rises_through_that_gap": {"bare": {"HSE06": ["+1", "0"], "HISS": ["+1", "0"], "TASK": ["+1", "0"], "r²SCAN": ["+1", "0"]}, "passivated": {"HSE06": ["0"], "HISS": ["0"], "TASK": ["0"], "r²SCAN": ["0"]}}, "charge_transition_levels_eV": {"bare": {"+1/0": {"HSE06": 0.64, "HISS": 0.8, "TASK": 0.33, "r²SCAN": 0.32}, "0/−1": {"HSE06": 1.63, "HISS": 2.03, "TASK": 1.55}}, "passivated": {"0/−1": {"HSE06": 2.44, "HISS": 2.73, "TASK": 2.39, "r²SCAN": 2.05}}}, "agreement_of_the_functionals": {"all_give_the_reaction_with_the_elements_one_sign": true}, "bare_at_mid-gap_in_HSE06": [{"charge": "+1", "net_spin_moment_mu_B": 0, "atoms": [{"atom": "Si146", "bonds_angstrom": {"O256": 1.587, "O199": 1.589, "Si135": 2.31}, "bond_angles_degrees": [117.6, 119.4, 122.9], "iao_charge": 1.38, "iao_charge_in_the_clean_stack": 1.18}], "largest_move_of_a_host_atom_angstrom": {"within 5 Å": 0.57, "beyond": 0.14}, "localised_orbitals": [{"eV": 1.36, "spin": "both", "filling": 0.0, "share_on_the_near_atoms": 0.46, "largest_shares": {"Si146": 0.22, "Si135": 0.06, "Si129": 0.04}}], "included_correction_for_periodic_images_eV": 0.1}], "passivated_in_HSE06": [{"charge": "0", "net_spin_moment_mu_B": 0, "atoms": [{"atom": "P274", "bonds_angstrom": {"O256": 1.639, "O199": 1.651, "Si135": 2.334}, "bond_angles_degrees": [97.3, 102.6, 105.5], "iao_charge": 0.85}], "new_bonds_angstrom": {"Si135–P274": 2.33, "O199–P274": 1.65, "O256–P274": 1.64}, "largest_move_of_a_host_atom_angstrom": {"within 5 Å": 1.69, "beyond": 0.09}, "included_correction_for_periodic_images_eV": 0.0, "near_atoms_angstrom": {"P274": [0.0, 0.0, 0.0], "O256": [0.19, 1.56, 0.47], "O199": [-1.56, -0.39, 0.38], "Si135": [-0.3, 0.19, -2.31], "H153": [1.1, -0.3, 2.17], "Si178": [-2.25, -1.87, 0.65], "Si174": [1.26, 2.81, 0.6], "O152": [1.07, 0.01, 3.08], "O220": [-1.58, -2.48, 1.97], "O217": [-2.06, -2.81, -0.66], "Si124": [1.61, 1.3, -3.1], "Si126": [-0.28, -2.01, -3.14], "O223": [2.77, 2.37, 0.99], "O271": [1.36, 3.59, -0.8], "Si129": [-2.34, 1.22, -2.96], "O235": [3.86, 0.68, -0.6], "O232": [-2.29, 3.26, -0.54]}}, {"charge": "−1", "net_spin_moment_mu_B": 1, "atoms": [{"atom": "P274", "bonds_angstrom": {"O199": 1.686, "Si135": 2.303}, "bond_angles_degrees": [91.2], "iao_charge": 0.45}], "new_bonds_angstrom": {"Si135–P274": 2.3, "O199–P274": 1.69}, "largest_move_of_a_host_atom_angstrom": {"within 5 Å": 1.55, "beyond": 0.76}, "hirshfeld_spins": {"P274": 0.69}, "hyperfine_couplings_MHz": [{"atom": "P274", "isotope": "P-31", "isotropic": 103.0, "principal_values": [-187.1, -160.7, 656.9]}, {"atom": "O199", "isotope": "O-17", "isotropic": -27.4, "principal_values": [-54.7, -13.9, -13.5]}, {"atom": "Si126", "isotope": "Si-29", "isotropic": -46.5, "principal_values": [-52.7, -43.9, -43.0]}, {"atom": "Si129", "isotope": "Si-29", "isotropic": -27.8, "principal_values": [-33.1, -25.1, -25.1]}], "localised_orbitals": [{"eV": -0.34, "spin": "down", "filling": 1.0, "share_on_the_near_atoms": 0.6, "largest_shares": {"P274": 0.27, "Si135": 0.12, "O199": 0.07, "O256": 0.04}}, {"eV": 0.3, "spin": "up", "filling": 1.0, "share_on_the_near_atoms": 0.79, "largest_shares": {"P274": 0.48, "O199": 0.08}}], "included_correction_for_periodic_images_eV": 0.14}], "higher_forms_with_the_passivant": {"charge 0": {"r²SCAN": [{"eV_higher": 0.07, "net_spin_moment_mu_B": 0, "new_bonds_angstrom": {"Si135–P274": 2.34, "O199–P274": 1.67, "O256–P274": 1.65}}]}}, "charges_tried_and_not_held_with_the_passivant": {"HSE06": {"−2": "an electron lay in the stack's own empty states, wholly or in part"}, "r²SCAN": {"−2": "an electron lay in the stack's own empty states, wholly or in part", "−3": "an electron lay in the stack's own empty states, wholly or in part"}}, "run_times": ["r²SCAN relaxation in our DFT code, 7 runs (272 to 273 atoms): 68 to 254 s each on 16 vCPUs (AMD EPYC).", "search of the defect's forms with the learned potential PET-MAD, 2 runs (272 atoms): 259 to 308 s each on 16 vCPUs (AMD EPYC, Intel Xeon).", "r²SCAN single point with a search for lower states in our DFT code, 4 runs (272 to 273 atoms): 159 to 545 s each on 16 vCPUs (AMD EPYC).", "r²SCAN rough single points on the proposed forms in our DFT code, 4 runs (272 atoms): 23 to 105 s each on 16 vCPUs (AMD EPYC).", "HSE06 relaxation in our DFT code, 5 runs (272 to 273 atoms): 267 to 573 s each on 16 vCPUs (AMD EPYC).", "HSE06 single point with a search for lower states in our DFT code, 4 runs (272 to 273 atoms): 35 to 64 s each on one H200.", "HISS single point with a search for lower states in our DFT code, 3 runs (272 to 273 atoms): 55 to 113 s each on one H200.", "HISS single point with a search for lower states in our DFT code, 3 runs (272 atoms): 53 to 67 s each on one H100.", "TASK single point with a search for lower states in our DFT code, 4 runs (272 to 273 atoms): 124 to 572 s each on 16 vCPUs (AMD EPYC).", "r²SCAN relaxation in our DFT code, 8 runs (272 to 273 atoms): 11 to 23 s each on one H100.", "r²SCAN single point with a search for lower states in our DFT code, 3 runs (272 atoms): 12 to 23 s each on one H100.", "HSE06 relaxation in our DFT code, 3 runs (272 atoms): 16 to 30 s each on one H100.", "HSE06 single point with a search for lower states in our DFT code, 3 runs (272 atoms): 39 to 41 s each on one H100.", "TASK single point with a search for lower states in our DFT code, 2 runs (272 atoms): 12 to 14 s each on one H100."]}